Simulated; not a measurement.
{"step": "Ni(EtCp)2* → Ni(cyclo[C(CHCH3)CHCHCHCH])(EtCp)* + H*", "covered_by": "CH3*, 12 in the cell, or 7.3 a nm²", "abbreviations": {"EtCp": "ethylcyclopentadienyl, C7H9"}, "face": "NiAl(110)", "about": "Part of a network of reactions for the thermal atomic layer deposition of NiAl on itself. The slab was cut from the crystal at rev-vdW-DF2's lattice (a = 2.881 Å), and is 6.2 Å thick, with its lowest 50% of atoms held and Al and Ni outermost. In rev-vdW-DF2 it had the lowest surface energy of 8 endings of 5 low-index faces that aren't polar, each in its smallest cell, at chemical potentials midway between those of the film's equilibria with its two neighbouring solids. In rev-vdW-DF2's tests of this slab with Cl, CO and an adatom, a finer k-mesh than the energies' moved an energy of adsorption by up to 0.02 eV (1.2%), a wider cell (where the site was the same) by 0.01 eV (1.1%), and more held layers by 0.04 eV (2.9%), where the percentages are of those energies' mean size.", "method": "Plane-wave PAW DFT in our DFT code. rev-vdW-DF2 made the structures and vibrations, from starts that learned potentials proposed, and r²SCAN+rVV10, optB88-vdW and RPBE are single points on those structures. optB88-vdW is close kin to rev-vdW-DF2, so their agreement shows little. RPBE has no dispersion, so it binds large fragments too weakly, to the slab and to each other. A star marks what is adsorbed. Energies are electronic, with no zero-point energy unless they say so. PET-MAD ran with D3 dispersion. The slab is Al56Ni56, with its lowest 56 atoms held, in a cell of 1.64 nm² by 27.5 Å, with a dipole correction. Its k-mesh is 2×2 shifted for structures and 3×3 for energies, which are extrapolated from a Gaussian smearing of 0.2 eV. Each energy had a search for lower electronic states. rev-vdW-DF2's also tested for a magnet, and the other methods have spin only where it found one. In a bond or a structure the slab's atoms are marked (s) and the layer's (l), and z is from the slab's highest atom under the layer alone. Atoms count as bonded within 1.22 times the sum of their covalent radii plus 0.1 Å, and hollows of different stacking aren't told apart. Wavenumbers are with the slab held still, so by the reduced mass the stretch of a bond to one of its atoms is too low, by up to about half where that atom is much the lighter. The layer is held still too, so the stretch of a heavy atom's bond to one of its light atoms can be several times too low. The layer's copies are spectators, and whatever the equation names is added to them. Every structure has that same count, which stay whole on the slab but are arranged anew, and its energy is taken against the layer alone, as its own search arranged it, which needn't be the lowest way. What is added can squeeze the spectators into the rest of a small cell, which can cost more than on a wide face at this coverage. Only a metal atom that is added, bare or in a complex, may bond to spectators, and not if one of its ligands is their like. Any other bond to one counts as another species, and so as another step. Whether such a layer would form, or last at a process's temperature, isn't tested here. Each reactant and product is at its lowest found, in a cell of its own with the whole layer. But Ni(EtCp)2* was sought by landing the free molecule, so a lower form may lie behind a barrier. A path may pass through such a form, and the values still count from the given one.", "the_layer_alone_in_rev-vdW-DF2": {"copies_by_their_bonds": {"C to 1 Al": 7, "C to 1 Al and 2 Ni": 5}}, "search": "The learned potential PET-MAD began 18 scans and 40 guesses with the bonds half made, tried tops in 80 further arrangements of the spectators, and refined the lowest. DFT tried 3 of its lowest paths, and a lower one may exist. Moves between sites, of the spectators too, are taken to be faster than the step.", "known_errors": ["Against 15 barriers of small molecules on Ru, Rh, Ir and NiAl, derived from measurements (three are those of functionals that match molecular beams, one of them RPBE), the mean absolute error was 0.41 eV (46% of the mean size) in rev-vdW-DF2, 0.50 (55%) in r²SCAN+rVV10, 0.35 (39%) in optB88-vdW and 0.16 (18%) in RPBE. On average rev-vdW-DF2 put the 7 from the gas 0.56 eV (77%) too low, the 5 splittings on the surface 0.29 eV (31%) too low and the 3 recombinations 0.28 eV (22%) too high. In rev-vdW-DF2, 29 differences between them of over 0.2 eV (0.87 on average) were 58% off, and 86% had the right sign. So rev-vdW-DF2 missed our pass mark (0.2 eV and 25%, with differences under 50% off and 85% right in sign). RPBE met it. Trends between faces are barely tested. No measured case had a halogen, a precursor or a large ligand, or was on Mo or a silicide.", "In all 26 whole reactions that were checked against tabulated enthalpies (of metal halides, carbonyls and RuO₄), all four methods put the way from the gaseous precursor to the film too far uphill, by a mean 1.6 to 1.9 eV a molecule (47% to 57% of the mean size). Their spread doesn't show this error, and how it's shared among the steps is unknown.", "That check is of clean faces. Among spectators only two values were checked, water's binding among O on Ru and CO's barrier to burning among O on Rh (with 0.44 of a layer, against the measured 0.5), and the mean absolute error was 0.18 eV (20% of the mean size) in rev-vdW-DF2, 0.33 (37%) in r²SCAN+rVV10, 0.18 (21%) in optB88-vdW and 0.27 (30%) in RPBE. These are too few for a pass.", "A lower arrangement may exist. A fragment that is no step's reactant has seldom had such a start.", "Of 161 random states and tops on covered faces, a search twice as long from another seed found one lower by over 0.1 eV for 29 (18%), by 1.12 eV at most, and only a higher one for 25. It found one for 1 of the 2 that had none.", "In 14 random cases with no spin in the narrower cells, VASP's r²SCAN+rVV10 gave the saddles' heights over their two ends within 0.008 eV of this program's on average (1.0% of their mean size), and 0.04 eV at worst."], "outcome": "The top is a saddle that was converged on DFT's forces, with a negative curvature along its mode. DFT relaxations from its two sides gave the structures before and after it. Those could stop at 0.05 eV/Å, so either may be a shelf and no true minimum.", "top_above_the_reactants_eV": {"covered": {"rev-vdW-DF2": 1.11, "r²SCAN+rVV10": 1.4, "optB88-vdW": 1.14, "RPBE": 1.85, "range": "0.74 eV, 54% of their mean size (0.29 eV without RPBE)"}, "clean": {"rev-vdW-DF2": 0.87, "r²SCAN+rVV10": 1.11, "optB88-vdW": 0.95, "RPBE": 1.22}}, "top_above_the_free_molecule_eV": {"covered": {"rev-vdW-DF2": 0.36, "r²SCAN+rVV10": 0.56, "optB88-vdW": 0.18, "RPBE": 2.42, "range": "2.24 eV, 255% of their mean size (0.38 eV without RPBE)", "signs": "agree"}, "clean": {"rev-vdW-DF2": -0.17, "r²SCAN+rVV10": 0.09, "optB88-vdW": -0.19, "RPBE": 1.39}}, "rise_of_the_top_from_the_clean_face_eV": {"rev-vdW-DF2": 0.53, "r²SCAN+rVV10": 0.47, "optB88-vdW": 0.36, "RPBE": 1.03, "range": "0.67 eV, 112% of their mean size (0.17 eV without RPBE)", "signs": "agree"}, "rates": {"about": "By transition-state theory, at kT/h over the highest in free energy of the top and the two sides, with no tunnelling, diffusion or count of equivalent paths. Where two fragments meet, a constant is per site, and is to be multiplied by both coverages. The adsorbate's atoms vibrate harmonically on a rigid slab, with imaginary modes and those under 50 cm⁻¹ raised to that, which understates the entropy of what is loosely bound. They leave out the layer's own vibrations and the entropy of its arrangements. The products apart have no energy here, so no rise to them is counted.", "°C": [200, 300, 400], "forward": {"rev-vdW-DF2_zero_point_change_to_the_top_eV": -0.19, "rev-vdW-DF2_prefactor_over_the_top_at_300_°C_per_s": "2.2e+12", "log10_rate_constant_per_s": {"rev-vdW-DF2": [2.4, 4.2, 5.5], "r²SCAN+rVV10": [-0.7, 1.7, 3.3], "optB88-vdW": [2.2, 4.0, 5.3], "RPBE": [-5.5, -2.3, -0.1], "range": [7.9, 6.5, 5.6], "range_without_RPBE": [3.1, 2.5, 2.2]}}, "from_the_gas": {"about": "Of an ideal gas that is trapped at every collision, and then either leaves or takes this step, on 15 sites a nm². It assumes a free way to where the path begins, which may be a ready hole in the layer, so the real chance may be orders of magnitude lower.", "collisions_per_site_and_s_at_10_Pa": [5200.0, 4700.0, 4300.0], "log10_chance_per_collision_if_the_way_in_is_free": {"rev-vdW-DF2": [-9.0, -8.5, -8.0], "r²SCAN+rVV10": [-11.2, -10.2, -9.5], "optB88-vdW": [-7.1, -6.9, -6.7], "RPBE": [-31.1, -26.7, -23.5], "range": [24.0, 19.8, 16.8], "range_without_RPBE": [4.1, 3.3, 2.8]}}}, "in_rev-vdW-DF2": {"apart": {"Ni(EtCp)2*": "it lies clear of the slab"}, "along_the_path": {"before": {"eV_against_the_top_on_the_structures_mesh": -0.75, "parting_C6–H8_Å": 1.11, "bonded": "it lies clear of the slab"}, "top": {"eV_against_the_top_on_the_structures_mesh": 0.0, "parting_C6–H8_Å": 1.72, "bonded": "H to 1 Ni"}, "after": {"eV_against_the_top_on_the_structures_mesh": -0.55, "parting_C6–H8_Å": 3.26, "bonded": "H to 2 Ni"}}, "at_the_top": {"bonds_to_the_slab_Å": {"H8–Ni(s)": [1.6]}, "own_bonds_Å": {"C2–C6": 1.5, "C6–C9": 1.4, "Ni1–C10": 2.27, "C9–C10": 1.45, "Ni1–C12": 2.05, "C10–C12": 1.42, "Ni1–C14": 2.01, "C12–C14": 1.44, "Ni1–C16": 2.12, "C9–C16": 1.46, "C14–C16": 1.42, "C18–C22": 1.53, "Ni1–C25": 2.13, "C22–C25": 1.5, "Ni1–C26": 2.11, "C25–C26": 1.43, "Ni1–C28": 2.14, "C26–C28": 1.44, "Ni1–C30": 2.16, "C28–C30": 1.42, "Ni1–C32": 2.12, "C25–C32": 1.44, "C30–C32": 1.43}, "bader_charge_e": 0.07, "bader_charges_e": {"Ni1": 0.65, "C2": 0.03, "C6": -0.03, "C9": -0.03, "C10": -0.11, "C12": -0.12, "C14": -0.11, "C16": -0.12, "C18": 0.03, "C22": 0.07, "C25": -0.08, "C26": -0.12, "C28": -0.11, "C30": -0.09, "C32": -0.12}, "work_function_eV": {"the_layer_alone": 4.2, "with_it": 3.59}, "moment_of_the_cell_μB": 0.84, "wavenumbers_cm-1": "552i 28 36 39 60 65 69 90 95 104 112 150 164 175 191 222 237 248 264 271 289 319 353 411 419 460 523 535 571 588 619 632 671 712 758 764 784 787 802 813 832 845 860 869 875 887 892 944 970 981 1005 1020 1029 1031 1039 1042 1046 1062 1082 1132 1180 1185 1213 1245 1249 1286 1291 1327 1331 1352 1356 1362 1369 1385 1393 1419 1424 1434 1443 1455 1466 1543 2904 2909 2942 2948 2974 3004 3012 3015 3059 3121 3123 3131 3134 3140 3145 3146 3155", "to_the_nearest_spectators_Å": ["H5–H(l) 2.06", "H13–H(l) 2.16", "H11–H(l) 2.19"], "structure_Å": "Ni1 0.00 0.00 5.06; C2 -3.82 -1.30 3.51; H3 -4.25 -0.77 4.38; H4 -3.46 -2.28 3.86; H5 -4.64 -1.50 2.80; C6 -2.73 -0.50 2.87; H7 -3.02 0.50 2.51; H8 -2.81 -0.93 1.20; C9 -1.39 -0.65 3.21; C10 -0.30 0.20 2.81; H11 -0.39 1.15 2.29; C12 0.93 -0.36 3.27; H13 1.92 0.03 3.08; C14 0.63 -1.58 3.99; H15 1.36 -2.27 4.40; C16 -0.78 -1.69 4.04; H17 -1.32 -2.49 4.54; C18 -2.70 2.82 4.99; H19 -2.88 1.92 4.37; H20 -3.13 3.68 4.46; H21 -3.26 2.70 5.93; C22 -1.21 3.02 5.25; H23 -1.07 3.93 5.88; H24 -0.69 3.24 4.31; C25 -0.54 1.87 5.93; C26 -1.15 0.79 6.64; H27 -2.22 0.63 6.75; C28 -0.12 -0.04 7.19; H29 -0.28 -0.95 7.77; C30 1.14 0.51 6.83; H31 2.11 0.10 7.07; C32 0.88 1.66 6.02; H33 1.64 2.30 5.56; Ni(s) -3.02 -0.77 -0.38; H(l) -6.64 -1.56 2.30; H(l) 1.80 2.01 2.23; H(l) -1.85 2.76 2.06"}}, "notes": ["The top's structure and vibrations were found without spin. Its single point has spin, which lowers it by 0.03 eV in rev-vdW-DF2.", "In RPBE the reactant lies above the free molecule at this structure, so barriers and rates from that state mean little there."], "run_times": ["a search for a fragment's layers with the learned potential PET-MAD (208 atoms): 7,229 s on 16 vCPUs (AMD EPYC).", "anneals by molecular dynamics, and relaxations with a learned potential, and not DFT (160 atoms): 161 s on one shared H100.", "relaxations with a learned potential, and not DFT (160 atoms): 2 s on one shared H100.", "rev-vdW-DF2 relaxation of a slab in our DFT code, 4 runs (160 atoms): 158 to 343 s each on 16 vCPUs (AMD EPYC, Intel Xeon).", "rev-vdW-DF2 single point on a slab in our DFT code, with a search for lower electronic states, 4 runs (160 to 193 atoms): 44 to 1,253 s each on 16 vCPUs (AMD EPYC, Intel Xeon).", "a search for a fragment's poses with the learned potential PET-MAD (145 atoms): 639 s on 16 vCPUs (AMD EPYC).", "a search for a step's saddles with the learned potential PET-MAD, 2 runs (145 to 193 atoms): 1,215 to 3,336 s each on 16 vCPUs (AMD EPYC).", "a search for a fragment's poses among spectators with the learned potential PET-MAD (193 atoms): 1,250 s on 16 vCPUs (AMD EPYC).", "rev-vdW-DF2 search for a saddle and its ends in our DFT code, with the learned potential PET-MAD choosing the steps (193 atoms): 3,085 s on 16 vCPUs (Intel Xeon).", "r²SCAN+rVV10 single point on a slab in our DFT code, with a search for lower electronic states (160 atoms): 248 s on 16 vCPUs (AMD EPYC).", "optB88-vdW single point on a slab in our DFT code, with a search for lower electronic states (160 atoms): 165 s on 16 vCPUs (AMD EPYC).", "RPBE single point on a slab in our DFT code, with a search for lower electronic states (160 atoms): 100 s on 16 vCPUs (AMD EPYC).", "r²SCAN+rVV10 single point on a slab in our DFT code, with a search for lower electronic states (193 atoms): 508 s on 32 vCPUs (Intel Xeon).", "optB88-vdW single point on a slab in our DFT code, with a search for lower electronic states (193 atoms): 623 s on 32 vCPUs (Intel Xeon).", "RPBE single point on a slab in our DFT code, with a search for lower electronic states (193 atoms): 209 s on 32 vCPUs (AMD EPYC).", "rev-vdW-DF2 force constants of an adsorbate by finite differences in our DFT code, 6 runs (193 atoms): 817 to 2,314 s each on 16 vCPUs (AMD EPYC, Intel Xeon)."]}